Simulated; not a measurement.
{"formula": "Y5Au", "space_group": "C2/m", "property": "relaxed structure and formation energy", "method": {"name": "r²SCAN", "program": "dft", "known_error": "On alloys and other crystals with few anions or none in our tests, it missed measured formation enthalpies by 0.05 eV per atom and volumes by 1.5% on average. Its competing phases and elements may have used any of our builds. Put on one zero, their energies agreed within 0.13 meV per atom in nine of ten, but about one magnetic run in fifty ended in another state."}, "notes": ["A learned potential took the relaxation's first steps, and DFT finished it. No distortion of lower symmetry was looked for, except any that an order of spins or orbitals brings, so the crystal may be unstable against one.", "The values with spin–orbit coupling rest on a further run, with no atom moved and the spins started along c. All the others leave it out.", "The hull is built from a list of measured and predicted phases of these elements, in the same method. Most of those were relaxed by a learned potential and then loosely by DFT, which in a few left the potential's cell as it was.", "In our tests the cohesive energies of 22 transition metals missed by 0.4 eV per atom on average, and a compound carries its elements' errors in proportion.", "The states at the Fermi level are averaged over about 0.1 eV.", "A label such as Y1 counts that element's sites, in the structure's order.", "The formation energy is relative to hcp Y (ferromagnetic in r²SCAN, unlike the real metal; the moments lower that metal by about 40 meV per Y atom) and fcc Au.", "Our list of phases has no other structure of this formula, so none was compared.", "r²SCAN can give a metal moments that are too large, or that the real one lacks, and can choose the wrong order."], "caution": "Some of these results are doubtful; see the notes after them.", "structure": {"cell": {"a": 12.313, "b": 3.687, "c": 8.662, "beta": 113.15}, "sites": [["Y", "2a", 0, 0, 0], ["Y", "4i", 0.3286, 0, 0.2038], ["Y", "4i", 0.3642, 0, 0.6318], ["Au", "2c", 0, 0, 0.5]], "relaxed_in": "r²SCAN", "before_relaxation": {"source": "a calculated one from the Alexandria database", "space_group": "C2/m", "cell": {"a": 12.204, "b": 3.705, "c": 8.443, "beta": 111.86}, "sites": [["Y", "2a", 0, 0, 0], ["Y", "4i", 0.3309, 0, 0.1993], ["Y", "4i", 0.3605, 0, 0.6371], ["Au", "2c", 0, 0, 0.5]]}}, "values": {"formation_energy_eV_per_atom": -0.258, "energy_above_hull_meV_per_atom": 96, "cohesive_energy_eV_per_atom": 4.26, "band_gap_eV": 0.0, "states_at_fermi_level_per_eV_per_atom": 0.91, "unenhanced_sommerfeld_coefficient_mJ_per_K2_per_mol_of_atoms": 2.14, "density_g_per_cm3": 5.89, "volume_Å3_per_atom": 30.14, "magnetic_order": "ferromagnetic", "kind_of_order_is_decided_in_this_method": false, "net_moment_μB_per_formula_unit": 1.51, "formation_energy_with_spin_orbit_eV_per_atom": -0.268, "band_gap_with_spin_orbit_eV": 0.0, "states_at_fermi_level_with_spin_orbit_per_eV_per_atom": 0.92, "dimensions_of_bonding": 3, "is_polar": false, "nearest_neighbours_Å": {"Y–Au": 3.0, "Y–Y": 3.39}, "neighbours": {"Y1": "12 Y at 3.49 to 3.73 Å [cuboctahedron]", "Y2": "2 Au at 3.19 Å and 11 Y at 3.48 to 3.77 Å", "Y3": "2 Au at 3.00 Å (76° apart) and 10 Y at 3.39 to 3.70 Å", "Au": "8 Y (4 at 3.00 and 4 at 3.19 Å) [cube]"}, "shortest_distances_of_other_pairs_Å": {"Au–Au": 3.69}, "lowest_mixture_of_other_formulas": [{"formula": "Y2Au", "space_group": "Pnma", "share_of_atoms": 0.5, "formation_energy_eV_per_atom": -0.709, "structure_is_from": "the Materials Project"}, {"formula": "Y", "share_of_atoms": 0.5}], "energy_above_that_mixture_meV_per_atom": 96}, "notes_on_the_results": {"notes": ["The magnetic order is undecided, since a rougher run with opposed spins, which are slight within the atomic spheres, ended near or below parallel spins and wasn't followed up."]}, "run_times": {"relaxation_and_ground_state": ["The learned potential PET-MAD, first guess at the structure, which DFT may not use (6 atoms): 11 s on 4 vCPUs (AMD EPYC).", "r²SCAN single point, 2 runs (6 atoms): 19 s (288 k-points, light settings) and 25 s (60 k-points, spin-polarised) on 4 vCPUs (Intel Xeon).", "r²SCAN single point, 19 runs (spin-polarised): from 14 s (6 atoms, 288 k-points, light settings) to 2.9 min (24 atoms, 72 k-points, light settings) on 16 vCPUs, summing to 14 min.", "r²SCAN relaxation, 2 runs (spin-polarised): 21 s (6 atoms, 225 k-points, 6 steps) and 31 s (12 atoms, 120 k-points, 5 steps) on 16 vCPUs (AMD EPYC).", "r²SCAN single point with band energies (6 atoms, 600 k-points, bands at 314 k-points, spin-polarised): 43 s on 16 vCPUs (AMD EPYC).", "r²SCAN single point with density of states (6 atoms, 108 k-points, 864-point k-mesh for the density of states, spin-polarised): 31 s on 16 vCPUs (Intel Xeon).", "r²SCAN+SOC single point with density of states (6 atoms, 108 k-points, 864-point k-mesh for the density of states): 27 s on 16 vCPUs (AMD EPYC).", "Together these used 4.6 vCPU-hours."]}}